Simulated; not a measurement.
{"formula": "V12Ga3Ge", "space_group": "Pmmm", "property": "magnetic ground state among collinear orders", "method": {"name": "r²SCAN", "program": "dft", "known_error": "On metals of V to Ni other than oxides and halides in our tests, it told rightly whether a magnet has a net moment or is an antiferromagnet in 82 of 96, made strong magnets' net moments 14% too large on average, and gave moments to 13 of 22 that have no magnetic order. Its competing phases and elements may have used any of our builds. Put on one zero, their energies agreed within 0.13 meV per atom in nine of ten, but about one magnetic run in fifty ended in another state."}, "notes": ["The moments are spins alone, and a site's is that within a sphere whose radius is about 0.4 of its atom's shortest bond.", "A label such as V1 counts that element's sites, in the structure's order.", "Moments that are too large can reverse the polarisation's sign, as they do in iron.", "In our tests r²SCAN made most magnetic metals' net moments too large, a few by over half. A weak moment can be several times too large, and even a large one may not be real."], "caution": "Some of these results are doubtful; see the notes after them.", "values": {"magnetic_order": "ferromagnetic", "kind_of_order_is_decided_in_this_method": true, "net_moment_μB_per_formula_unit": 5.47, "magnetisation_T": 0.3, "site_moments_μB": {"V1": 0.55, "V2": 0.2, "V3": 0.26, "V4": 0.32, "V5": 0.34}, "spin_polarisation_at_fermi_level_percent": -30, "list_of_orders": [{"order": "parallel spins", "energy_meV_per_magnetic_atom": 0}, {"order": "no moments", "energy_meV_per_magnetic_atom": 18.1}]}, "structure": {"cell": {"a": 4.753, "b": 4.759, "c": 9.493}, "sites": [["V", "2m", 0, 0.2496, 0], ["V", "2n", 0, 0.2517, 0.5], ["V", "2s", 0.5, 0, 0.1228], ["V", "2s", 0.5, 0, 0.3735], ["V", "4x", 0.2507, 0.5, 0.2518], ["Ga", "1f", 0.5, 0.5, 0], ["Ga", "2q", 0, 0, 0.2506], ["Ge", "1h", 0.5, 0.5, 0.5]], "relaxed_in": "r²SCAN", "starting_structure": "a calculated one from the Alexandria database"}, "ground_state": {"method": "r²SCAN", "program": "dft", "energy_above_hull_meV_per_atom": 37}, "notes_on_the_results": {"notes": ["By their coarse meshes of k-points, the list's energies can be several meV off.", "The polarisation is averaged over about 0.1 eV, and is negative since it favours the minority spin.", "This is the lowest state found from 11 collinear starts. The list's distances and energies, per magnetic atom, are from rougher runs with fewer k-points, on the structure relaxed from parallel spins. With the two compared states relaxed and with the full k-points, the best other state lies 16.4 meV per magnetic atom higher. The atoms that count as magnetic here are 2/3 of the V."]}}